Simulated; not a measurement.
{"formula": "NdPdTl", "space_group": "P-62m", "property": "optical response and colour of a metal", "method": {"name": "r²SCAN", "program": "our DFT code", "known_error": "In our tests on 21 metals, its reflectance near 633 nm missed the measured one by 4 percentage points in the median, but by 19 to 28 in copper, TiN and AuAl₂, and in an earlier test by 38 in VN."}, "notes": ["The spectrum is that of independent particles, without local fields or spin–orbit coupling. The free electrons' damping isn't calculated, but taken as 0.1 eV. The transitions between bands are smeared by 0.1 eV, and their lifetimes, which would smooth peaks and dips, are left out.", "A reflectance is a flat surface's at normal incidence, and the colour is that of its mirror reflection in daylight. They and ε are means over polarisations. The film is free-standing and has that mean ε, and the sunlight is AM1.5G. The sphere is far smaller than the wavelength, and a value for a range is a mean over photon energy. The dip is the lowest clear local minimum from 390 to 750 nm, and its place is only rough.", "The 4f electrons of Nd are held in the core, so every transition from or to them is missing.", "The lowest plasmon is taken as the first energy at which ε₁ rises through zero with an ε₂ under 2, or under 5 if that zero is sharp. The strongest peak of energy loss can lie far higher. Over 8 eV ε₁ often grazes zero, so the plasmon can be many eV wide, and another zero could have counted. Its energy hasn't been tested against measurement.", "The remaining notes are on the crystal's structure and ground state.", "Nd is calculated as trivalent, with its 4f electrons held in the core, so their moment and levels are left out. Its PAW file is pslibrary's, regenerated with an added f projector that was set by agreement with VASP.", "The ground state's values with spin–orbit coupling are our DFT code's without it, plus the changes that VASP finds in r²SCAN, since our DFT code can't add it with our PAW files that hold 4f electrons in the core."], "caution": "The crystal's structure or ground state is in some doubt; see the notes after the results.", "values": {"unscreened_plasma_energy_of_free_electrons_eV": 3.37, "least_unscreened_plasma_energy_over_polarisations_eV": 2.83, "polarisation_of_plasmon_and_onset": "along c", "lowest_plasmon_eV": 11.17, "interband_onset_eV": null, "reflectance_percent": {"450 nm": 51, "550 nm": 49, "633 nm": 55, "650 nm": 54}, "permittivity_at_633_nm": {"ε1": 0.89, "ε2": 22}, "dip_in_reflectance": {"wavelength_nm": 520, "reflectance_percent": 47}, "interband_ε2": {"0.5 eV": 59, "0.75 eV": 32, "1 eV": 27, "1.25 eV": 25, "1.5 eV": 23, "2 eV": 21, "3 eV": 17, "5 eV": 6.6}, "colour_CIELAB": {"L*": 77, "a*": 5, "b*": 1, "C*": 5}, "sunlight_absorbed_by_an_opaque_piece_percent": 44, "daylight_through_a_10_nm_film_percent": 26, "width_of_hyperbolic_range_eV": 0.0, "absorption_of_a_small_sphere_in_water_um2_per_um3": {"400 to 700 nm": 14, "700 to 1350 nm": 5.8}, "mean_interband_ε2_from_800_to_2500_nm": 30}, "structure": {"cell": {"a": 7.91, "c": 3.911}, "sites": [["Nd", "3f", 0.4051, 0, 0], ["Pd", "1a", 0, 0, 0], ["Pd", "2d", "1/3", "2/3", 0.5], ["Tl", "3g", 0.7373, 0, 0.5]], "relaxed_in": "r²SCAN", "starting_structure": "a measured one from the Crystallography Open Database"}, "ground_state": {"method": "r²SCAN", "program": "our DFT code", "energy_above_hull_meV_per_atom": 0, "magnetic_order_without_4f_moments": "none"}, "notes_on_the_results": {"notes": ["The free electrons' plasma energy is 3.37 eV (2.8 across c and 4.3 along c). The plasmon is given for light polarised along c, where the crystal conducts best. That polarisation's ε₁ first rises through zero at 1.16 eV, but with an ε₂ of 21 that is too damped to count as a plasmon. The lowest zero that is sharp, or has little loss, is the plasmon at 11.17 eV.", "For light polarised along c, the ε₂ of the transitions between bands is already over 1 at 0.3 eV, the lowest energy that is looked at, so no onset is given. A clear window, in which it stays under 1 just above the plasmon, is looked for only where the plasmon lies under 5 eV.", "At 633 nm, by axis, ε is 2.5 + 24i across c and −2.4 + 17i along c.", "The absorption of a small sphere of it in water has no strong, clear peak between 0.5 and 5 eV, but rises to 80 μm² per μm³ by 5 eV. The sphere's plasmon needs ε₁ near −3.5 and a small ε₂.", "From 1.49 eV to 2.05 eV, ε₁ is negative for one polarisation and positive for another, and that is the widest of several such stretches. But to count as hyperbolic it has to be larger in size than ε₂ in both, and no such range is 0.05 eV wide. Within that stretch it comes nearest at 1.65 eV, where ε is 4.8 + 19i across c and −5.4 + 21i along c.", "The remaining notes are on the crystal's structure and ground state.", "Learned potentials relaxed some other structures of this formula and put them higher, and DFT didn't calculate them, so one may still be lower."]}, "run_times": {"this_property": ["Our DFT code, r²SCAN single point with independent-particle optics (9 atoms, 396 k-points, 90 empty bands): 50 min on 4 vCPUs (AMD EPYC)."]}}